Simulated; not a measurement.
{"material": "amorphous SiO₂/largely crystalline HfO₂ with an oxide layer of 50% Nb and 50% Tl", "family": "dipole layers between amorphous silica and largely crystalline hafnia", "design": {"dopant": "Nb", "codopant": "Tl", "share": 50}, "added_cations_1e14_per_cm2": {"Nb": 3.63, "Tl": 3.63}, "method": "Learned potentials made this structure. NEP89 quenched the two films, and PET-MAD relaxed them, and then, with every mass set to 25 u, melted the middle of the stack at 5000 K, held it at 3200 K for 4.5 ps, cooled it to 1400 K in 9 ps and then to 100 K, and relaxed it. r²SCAN at 500 eV (PAW, Γ point, dipole correction) then relaxed it for up to 12 steps, towards 0.12 eV/Å. Atoms tagged 0 stayed where the potentials put them, and those tagged 2 moved as one body. The undoped stacks' and crystalline oxides' values were calculated beforehand in the DFT code, with the same PAW files. A threshold shift is the vacuum step of a blank, which is the same stack with a layer of HfO₂, less this stack's.", "check_against_measurements": "This method missed its check: for six elements, differences between mean shifts were 0.32 V off, where 0.25 was allowed and predicting no change gives 0.44. That supports a large change's direction, and not its size. The other quantities are unchecked. No measured shift was compared for Nb. No measured shift was compared for Tl.", "limits": "There is no silicon channel, gate metal or fixed charge, and the layer was put at the interface by hand. The potentials have no explicit long-range electrostatics. PET-MAD's energies favour large dipoles more than r²SCAN's do, so it probably exaggerates differences between layers. The slab's free faces can set its gap. The melt's height is fixed by an assumed volume for each oxide, which the added thickness mostly repeats.", "note": "This is one small glass. Its step scatters from glass to glass by 0.6 to 1.2 V, depending on the layer, so only the mean of many is a prediction. A state's shares are as the DFT code divides it among the atoms, and another division would give other shares.", "zero_of_the_shifts": "The blank only adds HfO₂ to HfO₂, which should shift nothing, yet its vacuum step lies 0.26 ± 0.05 V from that of the stack with no layer, for an unknown cause. So the zero of these shifts is unsure by about that much, and those from the blank were mostly more negative than the measured ones.", "threshold_shift_of_all_cells_V": {"mean": -0.577, "standard_error": 0.077, "cells": 125, "mean_from_the_stack_with_no_layer": -0.313}, "r2SCAN": {"vacuum_step_hafnia_less_silica_eV": -1.334, "slab_gap_eV": 3.152, "highest_filled_state_shares": {"Si": 0.0, "O": 0.6, "Hf": 0.01, "Nb": 0.05, "Tl": 0.33}, "lowest_empty_state_shares": {"Si": 0.01, "O": 0.32, "Hf": 0.05, "Nb": 0.59, "Tl": 0.03}, "threshold_shift_V": -0.518, "largest_force_left_eV_per_angstrom": 0.096, "dopants": {"Nb": {"effective_coordination_number": 4.42, "oxygen_bond_angstrom": 1.901, "share_of_its_oxygens_on_Si": 0.28, "share_of_its_oxygens_on_Hf": 0.44}, "Tl": {"effective_coordination_number": 3.78, "oxygen_bond_angstrom": 2.658, "share_of_its_oxygens_on_Si": 0.23, "share_of_its_oxygens_on_Hf": 0.46}}, "Si_O_Si_bridges": 45, "oxygens_on_one_Si": 6, "O_O_bonds": 0}, "structure_from_the_learned_potentials": {"cell_angstrom": [10.5, 10.5, 30.0], "elements": "Si Si Si O O O O O Si O O O O O O O O O Si O Si O O O Si O O O O O Si O Si O O Si Si O Si Si Si O O O Si O O O Si O O Si O Si Si O O O O O O O O Si O O O Si Si O Si Si Hf O O Hf Hf O Hf O O O O O O Hf O Hf O Hf Hf O O Hf Hf O O O O Hf O O Hf O O O O Hf Hf Hf O Hf O O O O O Hf O O O O O Hf O Hf Hf O Hf O O O Hf O Hf O O O O O Hf O O O O O O Nb O O Tl Nb O Nb O Tl Tl O O O Nb O O Tl", "tags": "10100011001001011011010010101011010110001111011001101101000110010101100012212221222112122222121212221112112111221111212111212122111122222121112111111111111111111111", "positions_angstrom": [[5.878, 7.62, 11.537], [5.356, 6.507, 6.096], [5.607, 1.474, 9.388], [4.18, 5.397, 5.935], [1.628, 4.806, 5.864], [1.114, 8.47, 8.03], [7.157, 3.706, 11.211], [5.261, 4.359, 12.764], [8.049, 5.33, 6.308], [6.78, 2.412, 8.761], [6.181, 4.791, 17.314], [6.089, 2.103, 6.244], [2.906, 4.525, 8.16], [4.756, 2.034, 10.669], [0.042, 10.028, 6.232], [9.997, 4.386, 11.545], [6.633, 6.178, 11.436], [6.75, 5.894, 5.503], [3.25, 5.49, 9.43], [7.076, 8.704, 11.756], [1.043, 8.726, 6.438], [5.377, 8.022, 10.038], [2.514, 9.02, 5.879], [9.442, 9.755, 8.564], [0.169, 2.01, 9.632], [4.476, 9.098, 7.782], [4.752, 7.589, 12.638], [7.927, 3.803, 6.817], [3.015, 0.188, 11.512], [8.487, 1.21, 7.013], [1.078, 4.207, 11.108], [1.128, 3.285, 9.783], [0.017, 8.71, 9.188], [1.697, 3.466, 12.396], [3.513, 2.834, 6.223], [4.28, 1.127, 11.949], [8.691, 3.832, 10.684], [0.571, 7.324, 5.778], [4.574, 1.642, 6.596], [4.758, 7.742, 8.616], [5.881, 4.758, 11.322], [9.148, 2.442, 9.977], [6.398, 0.164, 9.948], [5.544, 0.217, 12.385], [0.358, 5.767, 6.217], [2.049, 5.447, 10.595], [0.564, 1.051, 10.858], [5.62, 6.753, 7.679], [9.351, 6.058, 8.743], [0.964, 9.103, 10.47], [8.614, 4.954, 9.575], [4.083, 9.208, 6.202], [4.654, 4.974, 10.201], [1.696, 3.722, 14.001], [9.804, 0.37, 7.436], [9.723, 7.367, 9.604], [4.896, 7.964, 5.477], [0.142, 5.61, 7.838], [4.504, 1.344, 8.2], [8.192, 0.486, 11.955], [0.623, 4.868, 14.395], [0.369, 1.413, 8.14], [4.37, 0.25, 5.778], [4.461, 3.504, 13.87], [9.456, 5.36, 5.482], [0.866, 10.084, 12.92], [3.315, 7.041, 8.783], [1.435, 10.326, 11.436], [6.837, 10.271, 11.479], [8.207, 6.273, 7.629], [3.06, 4.377, 6.536], [7.349, 2.369, 7.225], [6.161, 5.873, 19.044], [9.834, 5.327, 24.467], [6.337, 8.134, 24.522], [8.045, 8.405, 20.344], [1.087, 9.285, 24.091], [9.836, 0.077, 24.468], [8.084, 4.034, 24.096], [10.366, 0.768, 17.067], [1.086, 7.815, 22.7], [1.084, 5.29, 22.509], [2.834, 5.327, 24.462], [1.082, 10.031, 19.078], [6.283, 7.046, 20.865], [2.836, 1.451, 22.992], [6.405, 9.546, 20.585], [8.087, 9.284, 24.095], [6.332, 2.884, 24.523], [6.334, 1.448, 22.998], [1.085, 4.035, 24.09], [8.083, 2.563, 22.709], [6.287, 1.797, 20.875], [2.836, 6.701, 22.992], [8.09, 3.099, 20.594], [4.594, 0.04, 22.51], [1.194, 7.296, 18.952], [2.836, 8.137, 24.518], [4.591, 5.291, 22.511], [4.586, 4.035, 24.093], [2.782, 4.318, 20.792], [9.913, 1.842, 20.862], [1.059, 8.599, 20.535], [8.086, 7.814, 22.706], [2.889, 9.521, 20.664], [4.535, 7.151, 18.904], [8.084, 5.288, 22.512], [2.813, 5.871, 19.384], [10.034, 6.037, 19.013], [2.88, 0.543, 19.218], [4.588, 7.815, 22.704], [9.833, 1.449, 22.995], [1.177, 4.782, 18.94], [8.048, 9.897, 18.726], [4.641, 9.999, 18.915], [10.312, 3.389, 16.845], [8.084, 0.038, 22.513], [6.368, 0.649, 19.093], [6.335, 5.325, 24.469], [8.124, 1.948, 19.012], [3.158, 4.395, 14.251], [9.043, 9.705, 14.606], [1.084, 0.04, 22.508], [9.762, 0.561, 19.074], [9.838, 8.136, 24.518], [4.65, 8.534, 20.45], [4.589, 9.285, 24.093], [1.083, 2.564, 22.701], [1.025, 3.31, 20.429], [6.038, 1.669, 17.254], [1.211, 2.099, 18.867], [9.72, 9.542, 20.56], [6.337, 6.698, 22.996], [4.586, 2.565, 22.703], [9.834, 6.7, 22.994], [6.336, 0.075, 24.471], [2.837, 0.077, 24.461], [2.588, 0.651, 17.143], [2.833, 2.887, 24.516], [4.482, 2.098, 18.994], [4.53, 3.276, 20.592], [2.852, 7.063, 20.943], [9.836, 2.886, 24.52], [9.871, 7.068, 20.822], [4.378, 4.609, 18.944], [3.104, 3.284, 16.964], [5.284, 3.288, 15.235], [1.345, 1.964, 16.779], [8.012, 6.856, 18.933], [1.562, 2.38, 14.901], [7.07, 1.302, 15.068], [4.935, 3.257, 17.232], [9.808, 6.178, 16.978], [9.767, 4.747, 15.759], [6.472, 4.285, 20.275], [0.447, 8.922, 16.164], [2.536, 7.285, 13.07], [9.596, 4.335, 20.135], [2.835, 1.816, 20.893], [8.144, 4.603, 15.048], [9.564, 0.332, 13.323], [3.99, 2.09, 13.21], [9.57, 1.943, 14.029], [6.382, 6.263, 15.005]]}, "structure_after_r2SCAN": {"cell_angstrom": [10.5, 10.5, 30.0], "elements": "Si Si Si O O O O O Si O O O O O O O O O Si O Si O O O Si O O O O O Si O Si O O Si Si O Si Si Si O O O Si O O O Si O O Si O Si Si O O O O O O O O Si O O O Si Si O Si Si Hf O O Hf Hf O Hf O O O O O O Hf O Hf O Hf Hf O O Hf Hf O O O O Hf O O Hf O O O O Hf Hf Hf O Hf O O O O O Hf O O O O O Hf O Hf Hf O Hf O O O Hf O Hf O O O O O Hf O O O O O O Nb O O Tl Nb O Nb O Tl Tl O O O Nb O O Tl", "tags": "10100011001001011011010010101011010110001111011001101101000110010101100012212221222112122222121212221112112111221111212111212122111122222121112111111111111111111111", "positions_angstrom": [[5.84, 7.636, 11.544], [5.356, 6.507, 6.096], [5.585, 1.498, 9.397], [4.18, 5.397, 5.935], [1.628, 4.806, 5.864], [1.114, 8.47, 8.03], [7.15, 3.74, 11.233], [5.236, 4.403, 12.78], [8.049, 5.33, 6.308], [6.78, 2.412, 8.761], [6.028, 5.031, 17.406], [6.089, 2.103, 6.244], [2.906, 4.525, 8.16], [4.737, 2.088, 10.674], [0.042, 10.028, 6.232], [9.99, 4.494, 11.471], [6.619, 6.209, 11.47], [6.75, 5.894, 5.503], [3.258, 5.495, 9.423], [6.995, 8.749, 11.81], [1.043, 8.726, 6.438], [5.372, 8.023, 10.037], [2.514, 9.02, 5.879], [9.442, 9.755, 8.564], [0.157, 2.038, 9.622], [4.476, 9.098, 7.782], [4.685, 7.576, 12.616], [7.927, 3.803, 6.817], [2.969, 0.27, 11.522], [8.487, 1.21, 7.013], [1.063, 4.254, 11.09], [1.161, 3.271, 9.811], [0.017, 8.71, 9.188], [1.622, 3.566, 12.428], [3.513, 2.834, 6.223], [4.239, 1.208, 11.972], [8.673, 3.878, 10.679], [0.571, 7.324, 5.778], [4.574, 1.642, 6.596], [4.758, 7.742, 8.616], [5.87, 4.788, 11.343], [9.148, 2.504, 9.951], [6.308, 0.156, 9.958], [5.49, 0.29, 12.417], [0.358, 5.767, 6.217], [2.048, 5.473, 10.571], [0.484, 1.054, 10.853], [5.62, 6.753, 7.679], [9.351, 6.058, 8.743], [0.962, 9.128, 10.469], [8.552, 4.979, 9.554], [4.083, 9.208, 6.202], [4.656, 4.997, 10.203], [1.587, 3.921, 14.011], [9.804, 0.37, 7.436], [9.734, 7.363, 9.607], [4.896, 7.964, 5.477], [0.142, 5.61, 7.838], [4.504, 1.344, 8.2], [8.128, 0.54, 11.855], [0.597, 5.153, 14.381], [0.369, 1.413, 8.14], [4.37, 0.25, 5.778], [4.381, 3.599, 13.884], [9.456, 5.36, 5.482], [0.793, 10.159, 12.922], [3.315, 7.041, 8.783], [1.4, 10.362, 11.444], [6.754, 10.31, 11.498], [8.207, 6.273, 7.629], [3.06, 4.377, 6.536], [7.349, 2.369, 7.225], [5.958, 6.216, 19.098], [9.626, 5.74, 24.542], [6.13, 8.547, 24.598], [7.835, 8.757, 20.407], [0.88, 9.698, 24.167], [9.628, 0.49, 24.544], [7.877, 4.448, 24.172], [10.158, 1.186, 17.188], [0.878, 8.228, 22.776], [0.876, 5.704, 22.584], [2.627, 5.741, 24.538], [0.869, 10.441, 19.206], [6.079, 7.407, 20.925], [2.628, 1.865, 23.068], [6.202, 9.906, 20.684], [7.88, 9.697, 24.171], [6.125, 3.298, 24.599], [6.127, 1.861, 23.073], [0.877, 4.448, 24.166], [7.876, 2.977, 22.785], [6.086, 2.183, 20.95], [2.629, 7.115, 23.068], [7.889, 3.472, 20.661], [4.386, 0.454, 22.586], [0.999, 7.691, 19.047], [2.629, 8.551, 24.594], [4.383, 5.705, 22.586], [4.378, 4.448, 24.169], [2.578, 4.712, 20.866], [9.713, 2.236, 20.932], [0.85, 8.981, 20.626], [7.879, 8.228, 22.782], [2.688, 9.899, 20.764], [4.345, 7.512, 18.97], [7.877, 5.701, 22.588], [2.615, 6.25, 19.455], [9.843, 6.431, 19.071], [2.68, 0.913, 19.327], [4.38, 8.229, 22.78], [9.626, 1.862, 23.071], [0.973, 5.171, 19.019], [7.843, 10.252, 18.811], [4.431, 10.357, 19.018], [10.145, 3.805, 16.792], [7.877, 0.452, 22.589], [6.157, 1.0, 19.188], [6.127, 5.738, 24.545], [7.92, 2.316, 19.078], [3.085, 4.526, 14.212], [8.985, 10.331, 14.654], [0.876, 0.454, 22.584], [9.542, 0.924, 19.173], [9.631, 8.55, 24.594], [4.443, 8.889, 20.521], [4.382, 9.698, 24.169], [0.876, 2.977, 22.777], [0.827, 3.705, 20.498], [5.831, 1.952, 17.362], [1.07, 2.519, 18.934], [9.497, 9.912, 20.66], [6.129, 7.112, 23.072], [4.378, 2.979, 22.779], [9.627, 7.113, 23.07], [6.128, 0.488, 24.547], [2.629, 0.491, 24.537], [2.387, 0.975, 17.232], [2.626, 3.301, 24.592], [4.269, 2.456, 19.077], [4.322, 3.658, 20.651], [2.666, 7.442, 21.018], [9.628, 3.3, 24.596], [9.66, 7.445, 20.892], [4.175, 4.979, 19.013], [2.916, 3.62, 17.017], [5.14, 3.486, 15.296], [1.214, 2.336, 16.879], [7.808, 7.203, 18.984], [1.386, 2.632, 14.977], [7.881, 2.193, 15.688], [4.776, 3.531, 17.267], [9.765, 6.645, 17.028], [9.749, 5.251, 15.767], [6.271, 4.661, 20.356], [0.327, 9.376, 16.141], [2.428, 7.336, 12.925], [9.373, 4.714, 20.168], [2.622, 2.21, 20.978], [8.133, 5.103, 15.054], [9.542, 0.621, 13.155], [3.922, 2.178, 13.226], [9.61, 2.338, 13.517], [6.097, 6.454, 14.969]]}, "run_times": ["melt and quench of 2 cells with the learned potential PET-MAD, 64 runs (164 atoms): 2,164 to 11,485 s each on 4 vCPUs (AMD EPYC, Intel Xeon).", "r²SCAN relaxation, 126 runs (164 atoms): 118 to 1,470 s each on 16 vCPUs (AMD EPYC, Intel Xeon).", "HSE06 single point, 4 runs (164 atoms): 446 to 1,003 s each on 16 vCPUs (AMD EPYC, Intel Xeon)."]}